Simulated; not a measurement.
{"formula": "Ti2N", "space_group": "R-3m", "property": "magnetic moments under pressure", "method": {"name": "r²SCAN, from cells of slightly less and more volume with the shape and atoms relaxed, at 0 K", "program": "dft", "known_error": "In our tests of r²SCAN on three strongly magnetic metals, the net moment's fall with pressure was within 12% of the measured one in two of them, but three times too small in YFe₂, and in 29 crystals whose d ln m/d ln V was 1 or more, another meta-GGA found no magnetic order in half, and typically differed by a factor of two in the rest."}, "caution": "The crystal's structure or ground state is in some doubt; see the notes after the results.", "values": {"log_moment_slope_with_log_volume": 1.1, "hydrostatic_bulk_modulus_GPa": 178}, "structure": {"cell": {"a": 3.004, "c": 14.359}, "sites": [["Ti", "6c", 0, 0, 0.2543], ["N", "3a", 0, 0, 0]], "relaxed_in": "r²SCAN", "starting_structure": "a calculated one from the Alexandria database"}, "ground_state": {"method": "r²SCAN", "program": "dft", "energy_above_hull_meV_per_atom": 77, "magnetic_order": "antiferromagnetic"}, "notes_on_the_results": {"notes": ["With 2% less and more volume (steps of 0.02 in ln V), and the shape and atoms relaxed, in the same magnetic order, the pressure changes by +3.72 and −3.41 GPa, which is a bulk modulus of 178 GPa. Each 1% of volume changes a by 0.31% and c by 0.39%.", "The integral of the spin density's size, which is 0.30 μB per atom, changes by −2.32% when squeezed and by +2.06% when stretched, so d ln m/d ln V is 1.10.", "The remaining notes are on the crystal's structure and ground state.", "The crystal lies 77 meV per atom above another structure of this formula, a measured one (COD 1100031) in space group P4_2/mnm.", "DFT often gives a metal weak moments that the real one lacks, so this one's may not be real."]}, "run_times": {"this_property": ["r²SCAN relaxation in a fixed cell, 7 runs (6 atoms, 1,352 k-points, spin-polarised, 3 steps): 5 to 18 s each on 16 vCPUs, summing to 89 s."]}}